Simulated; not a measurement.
{"formula": "Cd(CH4N2S)2(SCN)2", "space_group": "P-1", "property": "lattice thermal conductivity", "of": {"temperature_K": 300}, "method": {"name": "the phonons' Boltzmann equation with three-phonon, four-phonon and isotope scattering, and wave-like tunnelling between branches, on forces from r²SCAN+rVV10", "program": "The DFT code, phono3py 4.13 and FourPhonon 1.3, with our own scripts for the force constants", "known_error": "In our tests near 300 K, some in PBEsol, crystals that were too anharmonic for this method or had imaginary modes came out at 0.3 to 4 times the measured value."}, "notes": ["An element's sites are numbered in the order in which the structure lists them.", "Wavevectors q are in the reciprocal axes of the conventional cell.", "The remaining notes are on the crystal's structure and ground state.", "The gap in r²SCAN+rVV10 is typically 20 to 30% too narrow, by our tests."], "caution": "Some of these results are doubtful; see the notes after them.", "values": {"conductivity_W_per_m_K": null}, "structure": {"cell": {"a": 3.998, "b": 7.496, "c": 10.043, "alpha": 84.97, "beta": 80.49, "gamma": 77.17}, "sites": [["Cd", "1a", 0, 0, 0], ["C", "2i", 0.1022, 0.8257, 0.3099], ["C", "2i", 0.2326, 0.3107, 0.1927], ["N", "2i", 0.0348, 0.0872, 0.7773], ["N", "2i", 0.0279, 0.5462, 0.7868], ["N", "2i", 0.364, 0.216, 0.2959], ["H", "2i", 0.1279, 0.5029, 0.6929], ["H", "2i", 0.1229, 0.4707, 0.8665], ["H", "2i", 0.2489, 0.2432, 0.3921], ["H", "2i", 0.4409, 0.8965, 0.72], ["S", "2i", 0.2825, 0.7063, 0.431], ["S", "2i", 0.3946, 0.2527, 0.0272]], "relaxed_in": "r²SCAN+rVV10", "starting_structure": "a measured one from the Crystallography Open Database"}, "ground_state": {"method": "r²SCAN+rVV10", "program": "dft", "energy_above_hull_meV_per_atom": 86, "magnetic_order": "none"}, "notes_on_the_results": {"notes": ["The conductivity isn't settled, since the calculation gives its phonons a mean width of 34.6% of their frequencies, counting none as over 100%, which is too wide for the method, whose limit is 8%. That width may be the method's error, since the crystal has stiff bonds, with phonons up to 3555 cm⁻¹, and where such bonds swing, as in a molecular ion, this method can overstate four-phonon scattering. Without four-phonon scattering, whose calculated rates are unsure once they are so high, the mean width would be 4.8%. The fitted force constants give no imaginary phonon.", "Much of the heat would pass by tunnelling between modes, which this method overestimates in a crystal of weakly bound layers, chains or molecules. The solution itself came to 1.12 W/(m K), as a mean over directions. That and the figures below may be far off, and count as no values. In our tests, crystals that were too anharmonic mostly came out at 0.4 to 0.9 times their measured conductivities, but CuI at 4 times. The force constants were fitted to the forces in 142 randomly displaced supercells, with Born charges found by perturbation theory with r²SCAN.", "By direction, the solution came to 0.79 W/(m K) along a, 0.80 along b and 1.53 along c, and its principal values are 0.35, 1.29 and 1.72. The lowest lies 38° from a. The lowest isn't settled, since much of it is tunnelling between modes, which this method overestimates across weakly bound layers or chains. The middle principal value, 1.29, may be too high, since 86% of it is tunnelling between modes, which this method overestimates across weakly bound chains or molecules.", "The heat capacity is 1.77 MJ/(m³ K). In displacements as large as classical thermal motion's, the cubic forces are 16% of the harmonic ones. The strongest bonds set that figure, which says little of a loosely held atom. Over all the modes, most of which carry little heat, the phonons' widths are on average 34.6% of their frequencies, and would be 4.8% without four-phonon scattering. Four-phonon collisions make 57% of the scattering of those that carry the heat.", "Half of the heat is carried by phonons below 31 cm⁻¹, and nine tenths below 101, in a spectrum that reaches 3555 and whose widest gap runs from 2118 to 3344. Half is carried by free paths of over 4.6 nm, in modes that hold 0.45% of the heat capacity. Half is carried by phonons that are faster than 2.1 km/s, and half by those that live longer than 1.8 ps. These medians follow whichever modes still carry the heat, so more scattering can raise them.", "By frequency, in steps of 20 cm⁻¹ from zero, the shares of the heat are 25, 44, 12, 5, 4, 3, 2 and 1%, with 4% above 160. By branch, counted from the lowest at each wavevector, the first 6 carry 29, 33, 16, 5, 2 and 2%, and the other 63 together 15%.", "These are the 8 modes with the largest shares of the heat on this mesh of 275 wavevectors, each with its number of equivalent wavevectors, its frequency, speed and lifetime, and their joint share: branch 2 at q = (1/11, 0, 0), ×2, 20 cm⁻¹, 2.8 km/s, 8.3 ps, 6.5%; branch 2 at q = (0, 0, 1/5), ×2, 17 cm⁻¹, 2.4 km/s, 11 ps, 5.3%; branch 1 at q = (0, 1/5, 0), ×2, 18 cm⁻¹, 2.2 km/s, 7.9 ps, 4.5%; branch 1 at q = (1/11, 1/5, 0), ×2, 17 cm⁻¹, 2.1 km/s, 6.8 ps, 3.2%; branch 3 at q = (0, 0, 1/5), ×2, 29 cm⁻¹, 4.1 km/s, 2.1 ps, 3.0%; branch 2 at q = (1/11, 1/5, 1/5), ×2, 26 cm⁻¹, 2.4 km/s, 5.1 ps, 2.9%; branch 3 at q = (1/11, 0, 0), ×2, 31 cm⁻¹, 4.0 km/s, 1.6 ps, 2.6%; branch 3 at q = (0, 1/5, 0), ×2, 34 cm⁻¹, 4.0 km/s, 1.2 ps, 2.2%. The modes nearest Γ also stand for the longer waves that the mesh misses, so their shares, and those of the lowest frequencies, depend on the mesh. The four-phonon rates are sampled at random, so the lifetime and share of a mode that is scattered mostly that way can be far off.", "It would be 38% higher without four-phonon scattering, the same with one isotope of each element, and the same by relaxation times. Tunnelling between modes gives 84% of it, or 0.94 W/(m K), which is left out of the shares of the heat above. Our own correction for the longest sound waves, which phono3py's mesh samples poorly, gives 3% of the conductivity. In grains of 100 nm, whose walls scatter every phonon, it is 1.11 W/(m K), or 99% as much. That includes 0.94 W/(m K) of tunnelling, which was calculated again with the walls' scattering added to the modes' widths. Of the heat in those grains, tunnelling aside, half is carried below 32 cm⁻¹ and nine tenths below 106, and the lowest three branches carry 75%. Tunnelling isn't calculated again for the mean values without four-phonon scattering and with one isotope of each element, but is held at 0.94 W/(m K).", "By the fitted force constants, the lowest optical mode at Γ is 42 cm⁻¹, with 42% of its kinetic energy on Cd, 40% on S (33% on S1) and 10% on N; and the lowest mode of the waves that double the cell, at q = (0, 0, 1/2), is 20 cm⁻¹, with 53% of its kinetic energy on Cd, 26% on S (24% on S2) and 13% on N. Under 40 cm⁻¹ the fit can be off by tens of cm⁻¹, and can hide a weak instability. A mode can be low because its atoms are heavy, so these shares needn't show which atom is held most loosely.", "At 300 K its phonons are strongly damped. Heat then also shifts their frequencies, which is left out, and can change the value by a third or more. The widths and the four-phonon share may be too high, and the conductivity too low, since the crystal has stiff bonds, with phonons up to 3555 cm⁻¹, and where such bonds swing, as in a molecular ion, this method can overstate four-phonon scattering. Hydrogen's zero-point motion is large, and its effect on the force constants is left out. In our test, r²SCAN gave LiH 1.5 times its measured conductivity, and NaH 3 times a pressed pellet's.", "In its harmonic spectrum, by frozen waves, a mode at Γ or on the zone's boundary is too soft, beside the calculation's noise, to be sure of its frequency or that it's real."]}, "run_times": {"this_property": ["Drawing of randomly displaced supercells: 5 s on 4 vCPUs (AMD EPYC).", "r²SCAN+rVV10 single point, 146 runs: from 4 s (69 atoms, 3 k-points) to 28 s (115 atoms, 4 k-points) on 16 vCPUs, summing to 26 min.", "r²SCAN DFPT permittivity and Born charges with their ground state (23 atoms, 30 k-points, further k-points of its own for the field's response): 14 s on 16 vCPUs (Intel Xeon).", "phono3py and FourPhonon, phonon Boltzmann transport with three-phonon scattering and randomly sampled four-phonon processes, after a fit of force constants to given forces (23 atoms, 275 three-phonon q-points): 18 min on 16 vCPUs (AMD EPYC).", "Together these used 12 vCPU-hours."]}}